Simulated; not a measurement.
{"formula": "Ta2B", "space_group": "I4/mcm", "property": "vacancy", "of": {"defect": "B vacancy", "charge": 0}, "method": {"name": "r²SCAN supercell, relaxed in a fixed cell", "program": "dft", "known_error": "In 25 pure metals the vacancy's energy was 0.3 eV from the measured one on average and up to 1.1 eV off; no alloy or metallic compound was checked, and of magnetic compounds only two oxides, whose O vacancies were 0.3 and 0.9 eV too high."}, "notes": ["It is in a supercell of 48 atoms that repeats every 9.5 Å.", "In the compound the chemical potential of B is at most its element's, and wherever it is lower, the vacancy costs less by as much.", "The values leave out spin–orbit coupling."], "caution": "Some of these results are doubtful; see the notes after them.", "values": {"formation_energy_with_its_atom_put_in_its_element_eV": 3.56, "the_same_with_no_atom_moved_eV": 3.67, "element_as": "α-rhombohedral B (space group R-3m)", "change_of_net_moment_muB": 0.0}, "structure": {"cell": {"a": 5.787, "c": 4.865}, "sites": [["Ta", "8h", 0.1667, 0.6667, 0], ["B", "4a", 0, 0, 0.25]], "relaxed_in": "r²SCAN", "starting_structure": "a measured one from the Crystallography Open Database"}, "ground_state": {"method": "r²SCAN", "program": "dft", "energy_above_hull_meV_per_atom": 33, "magnetic_order": "none"}, "notes_on_the_results": {"notes": ["Another defect let the crystal relax to a form that is 9 meV per atom lower, so the crystal may be unstable, though in a metal so small a gain may come from the sampling of k-points.", "Relaxing moves the nearest atoms: 2 B by 0.04 Å outwards on average; 8 Ta by under 0.01 Å on average.", "A learned potential (PET-OMat) finds the crystal itself ready to distort, which may be its own error, so DFT started from the undistorted crystal. Other minima weren't looked for, and one may be lower."]}, "run_times": {"this_property": ["The learned potential PET-OMat, relaxations of a supercell with a vacancy (47 atoms, 1 defect position): 23 s on 16 vCPUs (Intel Xeon).", "r²SCAN relaxation in a fixed cell, 2 runs (3×3×3 k-mesh): 20 s (47 atoms, 5 steps) and 21 s (48 atoms, 4 steps) on 16 vCPUs (AMD EPYC).", "r²SCAN single point, 3 runs (47 atoms): from 32 s (3×3×3 k-mesh, spin-polarised) to 52 s (6×6×6 k-mesh) on 16 vCPUs (AMD EPYC), summing to 2.0 min.", "r²SCAN single point, 3 runs: from 6 s (6 atoms, 6×6×6 k-mesh) to 34 s (47 atoms, 3×3×3 k-mesh) on 4 vCPUs (AMD EPYC), summing to 50 s.", "Together these used 53 vCPU-minutes.", "Its runs, timed or not, include those on the perfect crystal, but not any shared ones behind its element's energy."]}}